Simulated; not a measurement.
{"kind": "a ferroelectric domain wall's energy and its barrier to moving", "material": "PbTiO₃", "phase": "the tetragonal perovskite (P4mm), whose non-polar parent is cubic", "condition": "a bulk crystal strained across its polar axis, by +2% in both directions, with c relaxed, as in a film", "wall": "180° wall on (100)", "method": "Plane-wave PAW DFT at 0 K, with no applied field and no zero-point energy, in our DFT code, whose builds are named with the runs below. The main method is r²SCAN+rVV10, on whose forces the structures were relaxed. The periodic cell has 45 sites and two walls, and is 36 Å long. Its first two vectors are the single domain's, and its third was free, under that domain's own stress, so that the energies are enthalpies. The two domains were joined at a plane and relaxed, from 2 starts. The learned potential PET-MAD then relaxed 15 shaken or shifted copies of one wall, and found no other low form that passed our tests. The step is a climbing elastic band of 5 images, on which one wall moves by 3.95 Å to its next like place, everywhere at once. PET-MAD relaxed 4 starting paths, and DFT 1 of them, with steps that the potential proposed. All that was done again in r²SCAN and PBEsol, each from its own relaxed crystal. The values in LDA and HSE06 are single points on the main method's structures, which tend to agree better than separate relaxations would. In one test such points' barriers in the LDA and HSE06 changed by 15 mJ/m² with the cell's length, or about a fifth of a typical 180° wall's. Our DFT code's energies are on a 6×6×1 k-mesh through Γ, where the relaxations had it shifted, at a cutoff of 540 eV (510 in HSE06). Its search for lower electronic states was on for each of those points, which were closed shells, without spin. A real wall moves far more easily, by small nuclei and with the help of heat.", "numerical_checks": "In a few early wurtzites and PbTiO₃, VASP's wall energies and barriers on the same structures lay within 3% of these. In 19 walls a search three times as wide changed no energy by over 0.1%, and lowered no barrier by over 3.4 mJ/m² (7%). In short cells of 17 wurtzites and PbTiO₃ the RPA's wall energies lay 3 to 14% over r²SCAN's, and its barriers within 9%. In AgI, CuI and CuBr its energies were 25 to 290% higher, and its barriers up to 41%. In nine fluorites its energies lay within 3%, but for the Pbca wall's, which were about 10 mJ/m² (35 to 71%) lower, and its barriers were up to 54% higher. In longer cells GaN's values moved by under 1%, and the energy and barrier of PbTiO₃'s 90° wall by 1.5 and 11%.", "series": ["The 180° wall on (100), in bulk PbTiO₃ that is strained across its polar axis, changing the biaxial strain"], "lab_check": "No measured barrier or binding energy was found, nor any directly measured wall energy, so those are unchecked. The check on walls' widths was missed. In the main method PbTiO₃'s 90° wall has a width 2ξ of 3.5 Å, against 10 to 15 Å imaged at room temperature (65 to 77% less), and its energy of 70 mJ/m² is 40% above an estimate from those images (both as quoted in arXiv:cond-mat/0109257). Its 180° wall on SrTiO₃'s lattice goes from −90% to +90% in 1.4 cells, against 2 to 3 (arXiv:2209.01912). BaTiO₃'s 90° wall couldn't be compared, since its unstrained tetragonal phase is unstable at 0 K. PbTiO₃'s c/a is 1.086 in the main method and 1.167 in plain r²SCAN, against 1.064 at room temperature (2 and 10% more; doi:10.1107/S2052520616005114). Fe paired with an oxygen vacancy pins walls more than Nb does, as the hardening of PZT suggests (PMC5458888).", "doubts": ["Some of these results are doubtful; see the notes after them."], "wall_energy_mJ_per_m2": {"r²SCAN+rVV10": 107.1, "r²SCAN": 232.1, "PBEsol": 116.5, "LDA": 108.8, "HSE06": 125.4}, "barrier_to_one_step_mJ_per_m2": {"r²SCAN": 162.3}, "agreement": "The methods agree on the sign of the wall's energy, and span 54% of the largest value. Only r²SCAN gave the barrier.", "frame": "The wall lies in the xy plane, with the domain A above it and B below, and a step moves it upwards, so that B grows. From the non-polar parent, A's cations are shifted against its anions towards +x, and B's towards −x, and at a 90° wall both towards +z as well. A row is a line of atoms along x.", "in_r²SCAN+rVV10": {"single_domain": {"lattice_Å": {"a": 3.952, "c": 4.044}, "tensile_stress_GPa": {"a": 4.0, "c": 0.0}, "change_of_polarisation_as_the_wall_passes_by_Berry_phases_µC_per_cm2": 165.3}, "expansion_across_the_wall_pm": -1, "offset_of_A's_Ti_lattice_from_B's_along_x_and_y_pm": [29, -3], "width_2ξ_of_a_tanh_profile_Å": 4.8, "largest_polar_shift_along_y_in_the_wall_Å": 0.34, "rows_across_the_wall": {"columns": "element, height above the wall (Å), shift along x (Å) from the middle of its 12 or 6 oxygens", "rows": ["Pb -7.9 -0.428", "Ti -5.9 -0.260", "Pb -3.9 -0.389", "Ti -1.9 -0.187", "Pb 0.0 0.002", "Ti 2.0 0.189", "Pb 4.0 0.395", "Ti 6.0 0.262", "Pb 8.0 0.435"]}, "bonds_and_charges": {"about": "An ion's neighbours are the counter-ions within 1.27 times the mean of its three shortest bonds.", "in_a_domain": {"Ti": {"ions_by_number_of_neighbours": {"6": 1}, "shortest_mean_longest_bond_Å": [1.775, 2.005, 2.269], "least_and_most_Bader_charge": [2.31, 2.31]}, "O": {"least_and_most_Bader_charge": [-1.27, -1.2]}, "Pb": {"ions_by_number_of_neighbours": {"12": 1}, "shortest_mean_longest_bond_Å": [2.522, 2.838, 3.167], "least_and_most_Bader_charge": [1.43, 1.43]}}, "within_2.9_Å_of_the_wall": {"Ti": {"ions_by_number_of_neighbours": {"6": 2}, "shortest_mean_longest_bond_Å": [1.839, 2.002, 2.218], "least_and_most_Bader_charge": [2.31, 2.31]}, "O": {"least_and_most_Bader_charge": [-1.27, -1.24]}, "Pb": {"ions_by_number_of_neighbours": {"12": 1}, "shortest_mean_longest_bond_Å": [2.551, 2.829, 3.104], "least_and_most_Bader_charge": [1.43, 1.43]}}}}, "in_r²SCAN": {"lattice_Å": {"a": 3.919, "c": 4.229}, "tensile_stress_GPa": {"a": 2.6, "c": 0.0}, "change_of_polarisation_as_the_wall_passes_by_Berry_phases_µC_per_cm2": 201.6, "width_2ξ_Å": 2.4}, "in_PBEsol": {"lattice_Å": {"a": 3.935, "c": 4.063}, "tensile_stress_GPa": {"a": 3.1, "c": 0.0}, "change_of_polarisation_as_the_wall_passes_by_Berry_phases_µC_per_cm2": 168.2, "width_2ξ_Å": 4.2}, "band_edges": {"about": "On the k-mesh, with the potentials lined up in the middles of the domains.", "r²SCAN+rVV10": {"gap_of_a_single_domain_eV": 2.021, "gap_of_the_cell_with_walls_eV": 2.206, "shifts_of_its_valence_and_conduction_edges_eV": [-0.04, 0.15]}, "HSE06": {"gap_of_a_single_domain_eV": 2.894, "gap_of_the_cell_with_walls_eV": 3.078, "shifts_of_its_valence_and_conduction_edges_eV": [-0.05, 0.13]}}, "structure_in_r²SCAN+rVV10": {"about": "The atoms within 5.5 Å of the plane where the domains were joined, in Å.", "cell": [[4.044, 0.0, 0.0], [0.0, 3.952, 0.0], [0.0, -0.002, 35.549]], "atoms": ["Pb -0.316 0.113 -3.949", "O 2.113 1.937 -3.948", "Ti 1.876 2.080 -1.971", "O 0.042 1.920 -1.948", "O 2.072 -0.039 -1.992", "Pb -0.025 0.276 0.001", "O 1.994 1.876 0.003", "Ti 2.114 2.079 1.973", "O -0.098 1.921 1.952", "O 1.916 -0.038 1.999", "Pb 0.266 0.103 3.952", "O 1.875 1.940 3.953"]}, "notes_on_the_results": {"doubts": ["In r²SCAN+rVV10: Another start fell lower, by changing the domains themselves. Even in the middles of the domains, atoms lie up to 0.09 Å from the perfect crystal's places, so the two walls may feel each other.", "In r²SCAN: Even in the middles of the domains, atoms lie up to 0.06 Å from the perfect crystal's places, so the two walls may feel each other.", "In r²SCAN+rVV10: The band didn't fully converge, and the largest force at its top is 0.01 eV/Å. The band passes a form that lies at least 159 meV below both its ends (86% of its height), which the values leave out. With so deep a dip, the band is given no barrier.", "In PBEsol: The band passes a form that lies at least 20 meV below both its ends (100% of its height), which the values leave out. With so deep a dip, the band is given no barrier."]}, "run_times": ["r²SCAN+rVV10 relaxation of the unit cell in our DFT code, with starts or steps proposed by the learned potential PET-MAD, and its Berry phases, 2 runs (5 atoms): 31 to 39 s each on 8 vCPUs (AMD EPYC).", "r²SCAN+rVV10 relaxations and elastic bands of a clean wall in our DFT code, with starts or steps proposed by the learned potential PET-MAD (45 atoms): 1,394 s on 16 vCPUs (AMD EPYC).", "r²SCAN+rVV10 single points in our DFT code, with a search for lower electronic states (45 atoms): 123 s on 16 vCPUs (AMD EPYC).", "LDA single points in our DFT code, with a search for lower electronic states (45 atoms): 43 s on 16 vCPUs (AMD EPYC).", "HSE06 single points in our DFT code, with a search for lower electronic states (45 atoms): 40 s on one H200.", "r²SCAN relaxation of the unit cell in our DFT code, with starts or steps proposed by the learned potential PET-MAD, and its Berry phases, 2 runs (5 atoms): 30 to 49 s each on 8 vCPUs (AMD EPYC).", "r²SCAN relaxations and elastic bands of a clean wall in our DFT code, with starts or steps proposed by the learned potential PET-MAD (45 atoms): 1,281 s on 16 vCPUs (AMD EPYC).", "r²SCAN single points in our DFT code, with a search for lower electronic states (45 atoms): 116 s on 16 vCPUs (AMD EPYC).", "PBEsol relaxation of the unit cell in our DFT code, with starts or steps proposed by the learned potential PET-MAD, and its Berry phases, 2 runs (5 atoms): 22 to 38 s each on 8 vCPUs (AMD EPYC).", "PBEsol relaxations and elastic bands of a clean wall in our DFT code, with starts or steps proposed by the learned potential PET-MAD (45 atoms): 773 s on 16 vCPUs (AMD EPYC).", "PBEsol elastic band in our DFT code, repeated with more images, with starts or steps proposed by the learned potential PET-MAD (45 atoms): 327 s on 16 vCPUs (AMD EPYC).", "PBEsol single points in our DFT code, with a search for lower electronic states (45 atoms): 30 s on 16 vCPUs (AMD EPYC)."]}